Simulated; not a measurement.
{"formula": "K3Ag2Cl7", "space_group": "I4/mmm", "property": "plasma frequency and Fermi velocity", "method": {"name": "r²SCAN+rVV10", "program": "The DFT code and BoltzTraP2 26.3.1", "known_error": "In our tests on 28 metals, its plasma frequencies missed the measured ones by 13% in the median and were mostly too high, most of all in the magnets Fe and FeSn, at 1.7 and 2.6 times the measured."}, "notes": ["BoltzTraP2 interpolated the bands from 180 irreducible k-points. The sums over the Fermi surface are at 300 K, without spin–orbit coupling. The plasma frequency is Drude's, unscreened. All electrons are taken to have one mean free path λ, which isn't calculated. Correlations that make electrons heavier are left out."], "caution": "The crystal's structure or ground state is in some doubt; see the notes after the results.", "structure": {"cell": {"a": 5.019, "c": 25.287}, "sites": [["K", "2a", 0, 0, 0], ["K", "4e", 0, 0, 0.1795], ["Ag", "4e", 0, 0, 0.4006], ["Cl", "2b", 0, 0, 0.5], ["Cl", "4e", 0, 0, 0.3004], ["Cl", "8g", 0, 0.5, 0.0949]], "relaxed_in": "r²SCAN+rVV10", "starting_structure": "a calculated one from the Alexandria database"}, "values": {"plasma_frequency_eV": 2.54, "rms_fermi_velocity_1e5_m_per_s": 6.18, "resistivity_times_mean_free_path_1e-16_ohm_m2": 47.7, "lowest_plasma_frequency_eV": 0.24, "highest_plasma_frequency_eV": 3.1, "resistivity_times_mean_free_path_along_best_axis_1e-16_ohm_m2": 31.9, "resistivity_times_mean_free_path_along_worst_axis_1e-16_ohm_m2": null}, "ground_state": {"method": "r²SCAN+rVV10", "program": "dft", "energy_above_hull_meV_per_atom": 9, "magnetic_order": "none"}, "notes_on_the_results": {"notes": ["The plasma frequency is 3.10 eV in the ab plane and 0.24 along c, with a root mean square of 2.54. On their own k-mesh, these sums have 0.17 states per eV and atom at the Fermi level.", "The resistivity times λ is 31.9 × 10⁻¹⁶ Ω m² in the ab plane and 4300 along c, with a harmonic mean of 47.7. A product of over 999 isn't given as a value, since it is only rough, and the k-mesh's noise can make it far too low.", "The remaining notes are on the crystal's structure and ground state.", "By the formula's charges, there are holes on its Ag or its anions, which r²SCAN+rVV10 may spread too far. So the real crystal may have moments or a gap, as most other salts with such holes do in our calculations."]}, "run_times": {"this_property": ["r²SCAN+rVV10 single point with band energies, 5 runs (12 atoms, 128 k-points): from 11 s (bands at 72 k-points) to 1.8 min (bands at 320 k-points) on 16 vCPUs, summing to 2.9 min.", "BoltzTraP2, band interpolation and Boltzmann transport, 3 runs (12 atoms, 3 bands): from 2 s (72 irreducible k-points) to 3 s (180 irreducible k-points) on 4 vCPUs (AMD EPYC), summing to 8 s.", "Together these used 47 vCPU-minutes."]}}